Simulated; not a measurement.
{"formula": "LuBiO3", "space_group": "R-3", "property": "infrared spectrum", "method": {"name": "r²SCAN, from the harmonic vibrations at Γ and the Born charges", "program": "dft", "known_error": "In our tests of r²SCAN on 200 measured infrared and Raman lines of 41 crystals, half of the frequencies were within 1.6% and nine in ten within 7%, soft ones worst, but no intensity was compared with a measurement."}, "notes": ["By symmetry, the optical modes are 5Ag + 5Eg, seen in Raman spectra alone; and 4Au + 4Eu, seen in infrared spectra alone.", "Only a few kinds of bond are examined in naming a mode's motion, so it may also stretch others.", "The lines are at their harmonic, transverse frequencies. Stability away from Γ wasn't calculated. Intensities are areas, averaged over directions and for a mole of the formula as it's written. A relative one has the largest as 100, and is null where symmetry forbids the line. Brackets give the direction of the field that is absorbed. Only the main shares of the kinetic energy are given.", "The values leave out spin–orbit coupling.", "The remaining notes are on the crystal's structure and ground state.", "With spin–orbit coupling a gap in r²SCAN is usually too narrow, so it needn't be nearer the real one than the gap without."], "caution": "The crystal's structure or ground state is in some doubt; see the notes after the results.", "structure": {"cell": {"a": 5.924, "c": 14.685}, "sites": [["Lu", "6c", 0, 0, 0.1412], ["Bi", "6c", 0, 0, 0.359], ["O", "18f", 0.0459, 0.2942, 0.7478]], "relaxed_in": "r²SCAN", "starting_structure": "a calculated one from the Materials Project"}, "values": {"infrared_active_lines": 8, "strongest_line_cm-1": 240, "its_intensity_km_per_mol": 2413, "total_intensity_km_per_mol": 4928, "highest_polar_longitudinal_frequency_cm-1": 608, "lines": [{"frequency_cm-1": 98, "symmetry": "Eu (⊥ c)", "relative_intensity": 14, "raman_active": false, "kinetic_energy": "Bi 51%, Lu 41%"}, {"frequency_cm-1": 101, "symmetry": "Ag", "relative_intensity": null, "raman_active": true, "kinetic_energy": "Bi 75%, Lu 23%"}, {"frequency_cm-1": 111, "symmetry": "Eg", "relative_intensity": null, "raman_active": true, "kinetic_energy": "Bi 76%, Lu 23%"}, {"frequency_cm-1": 140, "symmetry": "Ag", "relative_intensity": null, "raman_active": true, "kinetic_energy": "Lu 76%, Bi 23%"}, {"frequency_cm-1": 169, "symmetry": "Eg", "relative_intensity": null, "raman_active": true, "kinetic_energy": "Lu 75%, Bi 23%"}, {"frequency_cm-1": 186, "symmetry": "Au (∥ c)", "relative_intensity": 0, "raman_active": false, "kinetic_energy": "Lu 55%, Bi 43%"}, {"frequency_cm-1": 210, "symmetry": "Ag", "relative_intensity": null, "raman_active": true, "kinetic_energy": "O 99%", "motion": "stretches Bi–O"}, {"frequency_cm-1": 240, "symmetry": "Eu (⊥ c)", "relative_intensity": 100, "raman_active": false, "kinetic_energy": "O 82%, Lu 17%", "motion": "stretches Bi–O and Lu–O"}, {"frequency_cm-1": 260, "symmetry": "Au (∥ c)", "relative_intensity": 51, "raman_active": false, "kinetic_energy": "O 92%", "motion": "stretches Bi–O and Lu–O"}, {"frequency_cm-1": 268, "symmetry": "Eg", "relative_intensity": null, "raman_active": true, "kinetic_energy": "O 98%"}, {"frequency_cm-1": 322, "symmetry": "Au (∥ c)", "relative_intensity": 5, "raman_active": false, "kinetic_energy": "O 95%"}, {"frequency_cm-1": 325, "symmetry": "Eu (⊥ c)", "relative_intensity": 3, "raman_active": false, "kinetic_energy": "O 100%"}, {"frequency_cm-1": 346, "symmetry": "Eg", "relative_intensity": null, "raman_active": true, "kinetic_energy": "O 99%", "motion": "stretches Lu–O and Bi–O"}, {"frequency_cm-1": 433, "symmetry": "Eu (⊥ c)", "relative_intensity": 26, "raman_active": false, "kinetic_energy": "O 98%", "motion": "stretches Lu–O and Bi–O"}, {"frequency_cm-1": 435, "symmetry": "Ag", "relative_intensity": null, "raman_active": true, "kinetic_energy": "O 100%", "motion": "stretches Lu–O"}, {"frequency_cm-1": 458, "symmetry": "Eg", "relative_intensity": null, "raman_active": true, "kinetic_energy": "O 99%", "motion": "stretches Lu–O and Bi–O"}, {"frequency_cm-1": 564, "symmetry": "Ag", "relative_intensity": null, "raman_active": true, "kinetic_energy": "O 99%", "motion": "stretches Bi–O and Lu–O"}, {"frequency_cm-1": 572, "symmetry": "Au (∥ c)", "relative_intensity": 5, "raman_active": false, "kinetic_energy": "O 100%", "motion": "stretches Lu–O and Bi–O"}]}, "ground_state": {"method": "r²SCAN", "program": "dft", "energy_above_hull_meV_per_atom": 69, "magnetic_order": "none"}, "notes_on_the_results": {"notes": ["The Born charges, as means over directions and each element's atoms, are 3.85 for Lu, 4.32 for Bi and −2.72 for O. A line's dipole needn't follow from the mean Born charges, since their principal values run from −3.54 to −1.68 for O.", "The remaining notes are on the crystal's structure and ground state.", "Another structure of this formula, one built by analogy in space group C2/c, lies 38 meV per atom below the crystal.", "Without spin–orbit coupling, a wide gap in r²SCAN of an oxide of Bi is typically within about 10% of the measured edge of absorption."]}, "run_times": {"this_property": ["r²SCAN DFPT Γ-point phonons, permittivity and Born charges with their ground state (10 atoms, 4×4×4 k-mesh, further k-points of its own for the field's response): 21 s on 16 vCPUs (Intel Xeon)."]}}